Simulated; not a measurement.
{"formula": "LaCuBN", "space_group": "P4/nmm", "property": "orbital make-up of the electronic states", "method": {"name": "r²SCAN, with Löwdin's projections of the states", "program": "our DFT code", "known_error": "In our tests on 61 crystals, our DFT code and VASP agreed within 0.05 eV on a centre and 1 point on a share nine times in ten, but another choice of orbitals often changes a share by 10 to 60% of itself, and typically moves a centre by 0.1 eV, or by 0.3 for an early metal's d and 0.7 for a metal's p."}, "notes": ["Our DFT code projects the states on free atoms' orbitals, made orthogonal by Löwdin's method, and our own script averages over energy, so counts and shares are approximate.", "A shell's centre is the mean energy of the middle 80% of its filled states, over all its element's atoms, and its marks are the means around their 10% and 90% points. Its count includes its share of the bonds, so a formally empty shell has one too.", "What a shell has below the lowest energy that is counted, as in the 2s bands of N, O and F, is left out, so its count can be short.", "Energies are from the Fermi level, and states are counted down to −12 eV. A shell may have gaps between its marks, so its centre is a mean and needn't be a level. Weight in a distant band can pull a mark far out, and the centre too.", "Densities of states are of both spins, and are converged to about 5%, except beside narrow peaks and in dips. Those at the Fermi level are averaged over about 0.1 eV, so beside a steep edge they take in its tail.", "The rest of the states lies in shells that aren't named, such as most elements' outer s, or in no orbital, as between the atoms. Most metals' empty p shells aren't projected on, so their neighbours' counts and shares take in part of that weight.", "The d shell of La is wide enough to take in part of the neighbours' states, so its weight in the filled states and at the Fermi level can be too high.", "The f shell of La is empty in the free atom, so its count is mixed in from other states, and its weight in the filled states and at the Fermi level depends much on the projection."], "values": {"filled_shells": {"La 5d": {"electrons_per_atom": 1.7, "centre_eV": -3.23, "lower_mark_eV": -6.7, "upper_mark_eV": -0.4}, "La 4f": {"electrons_per_atom": 0.2, "centre_eV": -2.5, "lower_mark_eV": -5.9, "upper_mark_eV": -0.2}, "Cu 3d": {"electrons_per_atom": 9.6, "centre_eV": -3.41, "lower_mark_eV": -4.8, "upper_mark_eV": -2.4}, "B 2p": {"electrons_per_atom": 2.2, "centre_eV": -3.97, "lower_mark_eV": -6.4, "upper_mark_eV": -0.5}, "N 2p": {"electrons_per_atom": 3.9, "centre_eV": -4.28, "lower_mark_eV": -6.4, "upper_mark_eV": -2.2}}, "states_at_the_fermi_level_per_eV_per_atom": 0.42, "mean_states_per_eV_per_atom_in_ranges_from_the_fermi_level": {"−1.5 to 0 eV": 0.33, "−0.3 to 0 eV": 0.45, "0 to 0.3 eV": 0.38, "0 to 1.5 eV": 0.3}, "shares_at_the_fermi_level_percent": {"B 2p": 30, "La 5d": 27, "N 2p": 13, "Cu 3d": 9, "La 4f": 7, "the rest": 13}, "states_at_the_fermi_level_per_eV_per_atom_of_its_element": {"La 5d": 0.45, "La 4f": 0.12, "Cu 3d": 0.16, "B 2p": 0.51, "N 2p": 0.22}}, "structure": {"origin_choice": 2, "cell": {"a": 3.727, "c": 7.839}, "sites": [["La", "2c", 0.25, 0.25, 0.3285], ["Cu", "2a", 0.75, 0.25, 0], ["B", "2c", 0.25, 0.25, 0.8353], ["N", "2c", 0.25, 0.25, 0.6528]], "relaxed_in": "r²SCAN", "starting_structure": "a calculated one from the Alexandria database"}, "ground_state": {"method": "r²SCAN", "program": "our DFT code", "energy_above_hull_meV_per_atom": 103, "magnetic_order": "none"}, "notes_on_the_results": {"notes": ["Within 1.5 eV of the Fermi level the density of states, per eV and atom and averaged over about 0.1 eV, is highest (0.45) at −0.15 eV. It stays above half of that from −1.03 to +1.13 eV. Within 1.5 eV of the Fermi level it is lowest (0.17) at −1.20 eV."]}, "run_times": {"this_property": ["Our DFT code, r²SCAN single point with density of states (8 atoms, 500 k-points, 2,916-point k-mesh for the density of states): 16 s on 16 vCPUs (Intel Xeon)."]}}